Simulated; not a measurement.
{"material": "amorphous Hf₀.₆Si₀.₄O₁.₂₂N₀.₅₂ on monolayer WSe₂", "family": "amorphous insulators on monolayer channels", "design": {"channel": "WSe2", "host": "Hf", "guest": "Si", "share": 0.4, "nitrogen": 0.3}, "what": "one periodic stack of amorphous Hf₀.₆Si₀.₄O₁.₂₂N₀.₅₂ and monolayer WSe₂, with two interfaces", "formula": "Hf29W12H8N26O61Se24Si19", "method": "A stack is periodic, with one perfect trigonal prismatic sheet of 12 formula units between the two faces of a film of the insulator. The film was melted and quenched alone by the learned potential PET-MAD, with every mass set to 25 u, and four hydrogens on each face, which extra anions balance (two H₂O in an oxide). Restraints kept it within 21 Å, the anions apart, and each hydrogen on an anion near its face. That potential, with D3's dispersion, laid the sheet on the film and set the stack's height. Then r²SCAN+rVV10 relaxed its atoms for up to about eight steps at Γ, and r²SCAN at one other k-point lined up the sheet and the film's middle by the potentials at their atoms. The insulator's edges are medians over 6 cells of the glass alone, which PET-MAD quenched and r²SCAN relaxed. They are from PBE0 with 1/ε∞ of exact exchange, in one snapshot of PET-MAD's zero-point and 300 K vibrations. The sheet is cut from the 2H crystal, as r²SCAN+rVV10 relaxes that. Its edges are the free sheet's in HSE06, each moved as spin–orbit coupling moves r²SCAN's. The code is our DFT code, but for the crystal, the spin–orbit shifts and the glass's ε∞, which are VASP's.", "check_against_measurements": {"summary": "This method failed its check, against 20 barriers for holes by photoemission on MoS₂ and WS₂ of one or more layers. A change of insulator was 1.31 eV off (root mean square), where 0.5 was allowed and predicting no change gives 1.28. The values were 1.0 eV off, and the worst, one each of TiO₂ and ZnO, 2.5 eV. Three changes of channel on silica were 0.95 eV off, against 0.57. Six conduction edges by internal photoemission were from 0.4 eV too low to 1.4 eV too high. These figures are from before hydrogen was tethered to the anions in the melt. The channel's gap, which the barrier for electrons subtracts, is unchecked, as are the density, the permittivity and the bonds.", "properties": {}}, "caveats": ["The barriers rest on the dipoles of the film's faces, which the potential and the assumed amount of hydrogen set, and the standard errors leave that out. The potential feels no long-range field, and nothing keeps a film unpolarised. So a stack's barriers are for the film's middle, between faces whose own can differ by 2 eV. An insulator that is grown on a sheet may meet it quite differently, and its screening of the sheet's gap isn't included.", "A stack has a gap if r²SCAN gives it over 0.3 eV at its one k-point. The others are averaged in, and the mean is unsound if they are the majority.", "By our own rule, a cell is partly crystallised if its cations' strongest Bragg peak is over half a perfect crystal's. Glassy ones have 0.15 to 0.4 of it, and some lie between.", "The hybrid's gaps of these glasses can miss those of real films by about 2 eV either way. Silica's is 9.9 eV against a measured 8.9 (Afanas'ev and Stesmans, 2000).", "The quick quench leaves defects in some films, such as molecules of water, or silicon with under four anions."], "this_stack": {"electron_barrier_ev": 1.03, "hole_barrier_ev": 2.366, "r2scan_gap_at_one_k_point_ev": 2.299}, "mean_of_all_stacks": {"electron_barrier_ev": 1.407, "hole_barrier_ev": 1.985, "percent_with_a_gap": 100.0}, "partly_crystallised": false, "strongest_bragg_peak_of_the_cations": 0.258, "closest_pair_across_without_hydrogen": {"atoms": "Se–O", "angstrom": 2.99}, "hydrogens_on_no_anion": 0, "quench_ps": 13.8, "structure_from_learned_potential": {"lattice_angstrom": [[11.424, 0.0, 0.0], [-5.712, 9.894, 0.0], [0.0, 0.0, 28.111]], "sites_fractional": [["W", 0.1588, 0.6581, 0.052], ["Se", 0.8256, 0.3246, 0.9925], ["Se", 0.825, 0.3241, 0.1109], ["W", 0.325, 0.9904, 0.0521], ["Se", 0.9924, 0.6577, 0.9925], ["Se", 0.9918, 0.6577, 0.1112], ["W", 0.1591, 0.157, 0.0524], ["Se", 0.826, 0.8246, 0.9926], ["Se", 0.8257, 0.8251, 0.1109], ["W", 0.3253, 0.4908, 0.0523], ["Se", 0.9928, 0.1581, 0.9929], ["Se", 0.9924, 0.1588, 0.1103], ["W", 0.4916, 0.8253, 0.0518], ["Se", 0.1601, 0.4916, 0.9928], ["Se", 0.1588, 0.4916, 0.1112], ["W", 0.4921, 0.324, 0.0523], ["Se", 0.1589, 0.991, 0.9929], ["Se", 0.1583, 0.9902, 0.1115], ["W", 0.66, 0.6581, 0.0519], ["Se", 0.3248, 0.3228, 0.9939], ["Se", 0.3258, 0.3246, 0.1116], ["W", 0.8251, 0.991, 0.0517], ["Se", 0.4927, 0.6583, 0.9935], ["Se", 0.493, 0.6588, 0.1109], ["W", 0.6586, 0.1577, 0.0516], ["Se", 0.3251, 0.8245, 0.9925], ["Se", 0.3254, 0.8242, 0.1114], ["W", 0.8257, 0.4912, 0.0518], ["Se", 0.4915, 0.1574, 0.9928], ["Se", 0.4923, 0.1573, 0.1112], ["W", 0.9922, 0.8241, 0.0519], ["Se", 0.6581, 0.4904, 0.9928], ["Se", 0.6593, 0.4914, 0.1112], ["W", 0.9924, 0.3256, 0.0517], ["Se", 0.659, 0.9913, 0.9924], ["Se", 0.6583, 0.9912, 0.1104], ["N", 0.784, 0.8387, 0.5491], ["Hf", 0.2808, 0.8429, 0.4024], ["O", 0.8947, 0.98, 0.466], ["N", 0.1073, 0.8042, 0.736], ["O", 0.1598, 0.0664, 0.7678], ["O", 0.5815, 0.3167, 0.7418], ["O", 0.0963, 0.13, 0.4092], ["O", 0.3719, 0.3162, 0.4978], ["Si", 0.7571, 0.9993, 0.8152], ["N", 0.8037, 0.1731, 0.4842], ["Si", 0.4202, 0.6905, 0.6509], ["O", 0.3824, 0.0507, 0.2979], ["O", 0.8214, 0.5595, 0.7734], ["O", 0.2148, 0.8874, 0.6283], ["O", 0.0485, 0.5967, 0.513], ["Hf", 0.7789, 0.7712, 0.4565], ["Hf", 0.4337, 0.9062, 0.2887], ["Si", 0.1712, 0.9751, 0.724], ["O", 0.3237, 0.5485, 0.6249], ["O", 0.0682, 0.2642, 0.7395], ["O", 0.1519, 0.4795, 0.5528], ["N", 0.0124, 0.7396, 0.8279], ["N", 0.7842, 0.6144, 0.4155], ["O", 0.8993, 0.6406, 0.3085], ["Si", 0.4862, 0.4605, 0.5218], ["N", 0.3108, 0.7584, 0.5524], ["O", 0.1717, 0.4052, 0.8115], ["N", 0.9116, 0.0566, 0.8312], ["O", 0.6353, 0.0335, 0.3134], ["O", 0.3423, 0.0801, 0.7197], ["Si", 0.9561, 0.295, 0.3191], ["Si", 0.1831, 0.42, 0.7515], ["Hf", 0.4602, 0.7595, 0.5066], ["O", 0.4292, 0.1085, 0.818], ["O", 0.8172, 0.2812, 0.3418], ["Hf", 0.9148, 0.3748, 0.5041], ["N", 0.2279, 0.7401, 0.2587], ["N", 0.8398, 0.8796, 0.2951], ["Si", 0.1523, 0.6266, 0.5575], ["O", 0.3321, 0.5507, 0.4], ["Hf", 0.3765, 0.2153, 0.7817], ["N", 0.8096, 0.0725, 0.5972], ["N", 0.3395, 0.7699, 0.6673], ["Hf", 0.07, 0.6515, 0.3175], ["O", 0.6889, 0.3488, 0.6423], ["O", 0.8163, 0.2127, 0.68], ["N", 0.443, 0.3655, 0.6678], ["Si", 0.6588, 0.4688, 0.7678], ["Hf", 0.7466, 0.2011, 0.615], ["Hf", 0.0786, 0.9587, 0.4385], ["Si", 0.2577, 0.0202, 0.334], ["O", 0.219, 0.0713, 0.4882], ["O", 0.0476, 0.384, 0.4506], ["Hf", 0.9543, 0.1713, 0.4343], ["Hf", 0.3829, 0.8914, 0.6101], ["O", 0.3941, 0.7969, 0.3479], ["Hf", 0.8691, 0.5281, 0.618], ["O", 0.9339, 0.5743, 0.6817], ["O", 0.667, 0.8361, 0.7877], ["O", 0.5568, 0.3504, 0.4226], ["O", 0.8782, 0.8038, 0.7554], ["O", 0.1516, 0.0651, 0.3171], ["Hf", 0.9725, 0.6441, 0.4521], ["O", 0.1612, 0.5357, 0.7267], ["Hf", 0.8006, 0.7169, 0.3462], ["Hf", 0.4924, 0.7274, 0.3927], ["O", 0.4487, 0.66, 0.8374], ["N", 0.8101, 0.4419, 0.4703], ["Si", 0.1681, 1.0, 0.622], ["Hf", 0.7323, 0.8756, 0.6151], ["Hf", 0.5253, 0.029, 0.7873], ["O", 0.8174, 0.0044, 0.1986], ["O", 0.5477, 0.8818, 0.2432], ["Si", 0.6881, 0.4705, 0.4477], ["Si", 0.7227, 0.0861, 0.7126], ["N", 0.5443, 0.4263, 0.8143], ["O", 0.6275, 0.5297, 0.4914], ["N", 0.294, 0.0418, 0.3947], ["Si", 0.3866, 0.3192, 0.6119], ["O", 0.5758, 0.0836, 0.7156], ["O", 0.6125, 0.9391, 0.521], ["Si", 0.4605, 0.4875, 0.7062], ["O", 0.511, 0.4119, 0.5748], ["N", 0.6069, 0.9638, 0.8423], ["Hf", 0.5179, 0.2176, 0.6751], ["Si", 0.9227, 0.8159, 0.5515], ["O", 0.5315, 0.7984, 0.6127], ["O", 0.6054, 0.1173, 0.3971], ["Hf", 0.1825, 0.1554, 0.5416], ["Hf", 0.1407, 0.4787, 0.3915], ["O", 0.2695, 0.2466, 0.8314], ["O", 0.0377, 0.1862, 0.5183], ["Hf", 0.8354, 0.0407, 0.5281], ["N", 0.9421, 0.7834, 0.4926], ["N", 0.9234, 0.1578, 0.2879], ["Hf", 0.6, 0.053, 0.4631], ["O", 0.1829, 0.8503, 0.335], ["O", 0.3954, 0.4546, 0.9004], ["Si", 0.5207, 0.8059, 0.8154], ["N", 0.3445, 0.4357, 0.7491], ["O", 0.1103, 0.0022, 0.6753], ["O", 0.4951, 0.1273, 0.489], ["Hf", 0.0807, 0.1777, 0.7997], ["O", 0.8836, 0.6799, 0.5825], ["N", 0.0582, 0.9656, 0.5756], ["Hf", 0.3697, 0.4604, 0.8321], ["O", 0.86, 0.3688, 0.5751], ["Hf", 0.9793, 0.0527, 0.3415], ["O", 0.6189, 0.6996, 0.3551], ["O", 0.4238, 0.8324, 0.779], ["N", 0.0994, 0.6331, 0.3911], ["Hf", 0.7205, 0.7765, 0.7217], ["N", 0.4181, 0.562, 0.5313], ["O", 0.586, 0.7342, 0.4556], ["N", 0.4335, 0.8447, 0.4443], ["O", 0.0587, 0.4622, 0.3128], ["O", 0.7144, 0.9458, 0.6951], ["O", 0.7827, 0.7734, 0.6582], ["O", 0.7452, 0.0977, 0.7707], ["O", 0.5013, 0.6467, 0.6892], ["N", 0.9229, 0.8666, 0.3891], ["O", 0.0809, 0.6125, 0.6097], ["O", 0.1529, 0.8272, 0.451], ["O", 0.2602, 0.3358, 0.5858], ["O", 0.5396, 0.0869, 0.6221], ["Si", 0.9565, 0.7237, 0.7714], ["Hf", 0.7487, 0.9821, 0.2633], ["N", 0.8113, 0.0621, 0.3852], ["N", 0.3111, 0.1498, 0.6058], ["Hf", 0.3986, 0.1882, 0.4488], ["O", 0.0473, 0.2858, 0.3649], ["O", 0.618, 0.5588, 0.7316], ["Si", 0.7171, 0.1236, 0.3603], ["Hf", 0.135, 0.6716, 0.6902], ["Si", 0.291, 0.4895, 0.5709], ["H", 0.9076, 0.0757, 0.1918], ["H", 0.2403, 0.6733, 0.2382], ["H", 0.1969, 0.7872, 0.2349], ["H", 0.9015, 0.8795, 0.2685], ["H", 0.5746, 0.4102, 0.8466], ["H", 0.4335, 0.5344, 0.9201], ["H", 0.1007, 0.8216, 0.8367], ["H", 0.9479, 0.7044, 0.8555]]}, "structure_after_r2scan": {"lattice_angstrom": [[11.424, 0.0, 0.0], [-5.712, 9.894, 0.0], [0.0, 0.0, 28.111]], "sites_fractional": [["W", 0.1408, 0.643, 0.0525], ["Se", 0.8068, 0.3098, 0.9929], ["Se", 0.807, 0.3092, 0.1118], ["W", 0.3065, 0.976, 0.0527], ["Se", 0.9735, 0.643, 0.9933], ["Se", 0.9736, 0.6428, 0.1119], ["W", 0.1411, 0.1425, 0.0528], ["Se", 0.8069, 0.8097, 0.9931], ["Se", 0.8071, 0.8105, 0.1122], ["W", 0.3064, 0.4751, 0.0528], ["Se", 0.974, 0.1429, 0.9932], ["Se", 0.9744, 0.1441, 0.1109], ["W", 0.4738, 0.8113, 0.0527], ["Se", 0.1413, 0.4767, 0.9929], ["Se", 0.1402, 0.4763, 0.112], ["W", 0.4734, 0.3097, 0.0529], ["Se", 0.1401, 0.9761, 0.9931], ["Se", 0.14, 0.9757, 0.1123], ["W", 0.6415, 0.6433, 0.0529], ["Se", 0.3061, 0.3077, 0.9936], ["Se", 0.3069, 0.3093, 0.1125], ["W", 0.8058, 0.9759, 0.0525], ["Se", 0.4743, 0.6441, 0.9944], ["Se", 0.4738, 0.6435, 0.1119], ["W", 0.6404, 0.1425, 0.0523], ["Se", 0.3069, 0.8101, 0.9931], ["Se", 0.3069, 0.8098, 0.1122], ["W", 0.8065, 0.4759, 0.0526], ["Se", 0.4732, 0.1431, 0.9933], ["Se", 0.4739, 0.1426, 0.112], ["W", 0.9733, 0.8099, 0.0526], ["Se", 0.6397, 0.4761, 0.9932], ["Se", 0.6406, 0.4763, 0.1122], ["W", 0.9741, 0.3108, 0.0522], ["Se", 0.6402, 0.9764, 0.9927], ["Se", 0.6397, 0.9765, 0.112], ["N", 0.8009, 0.8477, 0.5518], ["Hf", 0.2871, 0.8466, 0.401], ["O", 0.8706, 0.9812, 0.4631], ["N", 0.1135, 0.8112, 0.7343], ["O", 0.164, 0.0722, 0.7661], ["O", 0.5848, 0.3204, 0.7413], ["O", 0.0886, 0.1348, 0.4069], ["O", 0.3967, 0.3187, 0.4976], ["Si", 0.7632, 0.0062, 0.8153], ["N", 0.8135, 0.1851, 0.4934], ["Si", 0.4292, 0.6933, 0.6501], ["O", 0.3823, 0.0516, 0.2956], ["O", 0.8267, 0.5599, 0.7728], ["O", 0.2323, 0.8969, 0.6297], ["O", 0.059, 0.6088, 0.5141], ["Hf", 0.7833, 0.7774, 0.4571], ["Hf", 0.422, 0.8974, 0.2877], ["Si", 0.1777, 0.9816, 0.7227], ["O", 0.3354, 0.5508, 0.6238], ["O", 0.0728, 0.2691, 0.7399], ["O", 0.1591, 0.4854, 0.5534], ["N", 0.0264, 0.7322, 0.8254], ["N", 0.7978, 0.6278, 0.4156], ["O", 0.8991, 0.6437, 0.309], ["Si", 0.499, 0.4668, 0.5212], ["N", 0.3223, 0.7639, 0.5524], ["O", 0.1796, 0.4125, 0.8111], ["N", 0.918, 0.0641, 0.8315], ["O", 0.6189, 0.0295, 0.3164], ["O", 0.3489, 0.0849, 0.7195], ["Si", 0.9295, 0.2898, 0.3222], ["Si", 0.1901, 0.4248, 0.7511], ["Hf", 0.4694, 0.764, 0.5052], ["O", 0.4358, 0.1141, 0.8176], ["O", 0.7882, 0.2808, 0.34], ["Hf", 0.9228, 0.3867, 0.5062], ["N", 0.2191, 0.7239, 0.2584], ["N", 0.8424, 0.8844, 0.2942], ["Si", 0.1627, 0.6348, 0.5583], ["O", 0.3248, 0.5405, 0.3955], ["Hf", 0.3816, 0.2191, 0.7809], ["N", 0.8186, 0.0757, 0.6], ["N", 0.3495, 0.7735, 0.6664], ["Hf", 0.067, 0.6509, 0.3179], ["O", 0.6971, 0.3548, 0.643], ["O", 0.8236, 0.218, 0.6803], ["N", 0.4523, 0.373, 0.6676], ["Si", 0.6641, 0.471, 0.7681], ["Hf", 0.7591, 0.2091, 0.6146], ["Hf", 0.0951, 0.972, 0.4342], ["Si", 0.2576, 0.0206, 0.3311], ["O", 0.2387, 0.0831, 0.4818], ["O", 0.0516, 0.3884, 0.4529], ["Hf", 0.9426, 0.1741, 0.436], ["Hf", 0.3974, 0.8976, 0.6095], ["O", 0.3897, 0.7905, 0.3471], ["Hf", 0.8775, 0.5368, 0.6191], ["O", 0.9438, 0.579, 0.6826], ["O", 0.6748, 0.8431, 0.7879], ["O", 0.5691, 0.3673, 0.4211], ["O", 0.883, 0.804, 0.7581], ["O", 0.1539, 0.0692, 0.3125], ["Hf", 0.9839, 0.6557, 0.4531], ["O", 0.1705, 0.5413, 0.7258], ["Hf", 0.8034, 0.7245, 0.3456], ["Hf", 0.4865, 0.7187, 0.3922], ["O", 0.4581, 0.6654, 0.8371], ["N", 0.8206, 0.4528, 0.4702], ["Si", 0.1866, 0.0101, 0.6211], ["Hf", 0.7421, 0.8785, 0.6171], ["Hf", 0.5311, 0.0343, 0.7866], ["O", 0.8036, 0.0167, 0.2015], ["O", 0.5404, 0.8751, 0.2452], ["Si", 0.7005, 0.483, 0.4473], ["Si", 0.7291, 0.0907, 0.7124], ["N", 0.5501, 0.4294, 0.8144], ["O", 0.6431, 0.543, 0.492], ["N", 0.2845, 0.0406, 0.3916], ["Si", 0.3987, 0.3289, 0.6115], ["O", 0.5819, 0.0879, 0.7151], ["O", 0.6254, 0.9403, 0.5184], ["Si", 0.4674, 0.4924, 0.7063], ["O", 0.5245, 0.4261, 0.5756], ["N", 0.6127, 0.9696, 0.8421], ["Hf", 0.5237, 0.2211, 0.6733], ["Si", 0.9412, 0.8272, 0.5508], ["O", 0.5414, 0.8018, 0.6121], ["O", 0.5575, 0.1224, 0.3967], ["Hf", 0.2065, 0.1628, 0.5375], ["Hf", 0.1341, 0.4754, 0.3914], ["O", 0.2757, 0.2514, 0.8308], ["O", 0.0527, 0.1777, 0.5144], ["Hf", 0.8513, 0.0488, 0.5312], ["N", 0.9554, 0.8007, 0.4906], ["N", 0.9087, 0.1545, 0.2926], ["Hf", 0.6228, 0.0552, 0.4594], ["O", 0.1837, 0.8512, 0.3318], ["O", 0.391, 0.4547, 0.901], ["Si", 0.5278, 0.812, 0.8157], ["N", 0.3503, 0.4388, 0.7488], ["O", 0.1216, 0.0116, 0.6732], ["O", 0.5148, 0.1295, 0.488], ["Hf", 0.0874, 0.1838, 0.7999], ["O", 0.9022, 0.6901, 0.5812], ["N", 0.0827, 0.9748, 0.5731], ["Hf", 0.3757, 0.465, 0.8326], ["O", 0.8737, 0.3821, 0.5775], ["Hf", 0.9917, 0.0597, 0.3397], ["O", 0.6218, 0.7068, 0.3541], ["O", 0.4304, 0.8374, 0.7789], ["N", 0.1066, 0.6383, 0.3914], ["Hf", 0.7276, 0.7793, 0.7233], ["N", 0.4232, 0.5627, 0.529], ["O", 0.585, 0.7266, 0.454], ["N", 0.4378, 0.842, 0.4424], ["O", 0.0415, 0.4548, 0.3158], ["O", 0.7215, 0.9497, 0.696], ["O", 0.7959, 0.7794, 0.6607], ["O", 0.7501, 0.1036, 0.7707], ["O", 0.5104, 0.6519, 0.6891], ["N", 0.9275, 0.8807, 0.3869], ["O", 0.0921, 0.6209, 0.6107], ["O", 0.1643, 0.8348, 0.4504], ["O", 0.269, 0.3379, 0.5838], ["O", 0.5532, 0.0927, 0.622], ["Si", 0.9647, 0.7246, 0.7705], ["Hf", 0.7394, 0.9805, 0.2664], ["N", 0.7595, 0.0806, 0.401], ["N", 0.3333, 0.1598, 0.6067], ["Hf", 0.4272, 0.189, 0.4439], ["O", 0.0123, 0.2757, 0.3693], ["O", 0.6233, 0.5628, 0.7327], ["Si", 0.6781, 0.1308, 0.3624], ["Hf", 0.1462, 0.679, 0.6891], ["Si", 0.2986, 0.4922, 0.5697], ["H", 0.8941, 0.0848, 0.193], ["H", 0.2317, 0.6522, 0.2413], ["H", 0.1887, 0.7643, 0.2319], ["H", 0.9001, 0.8831, 0.2665], ["H", 0.5791, 0.4119, 0.8467], ["H", 0.4291, 0.5337, 0.9211], ["H", 0.1227, 0.7992, 0.8339], ["H", 0.9694, 0.6816, 0.8537]]}, "definitions": "The barrier for holes is the channel's valence edge less the insulator's, and that for electrons is the insulator's conduction edge less the channel's. By our own rule, the glass's valence edge passes over one filled level for every 20 anions, which in oxides usually puts it 0.2 to 0.7 eV under the highest, and with nitrogen can put it further. Its conduction edge passes over up to as many empty levels that are spread over fewer than ten atoms.", "run_times": ["r²SCAN and HSE06 on the channel in our DFT code, 2 runs (3 to 12 atoms): 24 to 45 s each on 16 vCPUs (AMD EPYC, Intel Xeon).", "melt, quench and vibrations of the glass with PET-MAD, 6 runs (110 atoms): 1,594 to 2,235 s each on 4 vCPUs (AMD EPYC).", "r²SCAN relaxation of the glass in our DFT code, 6 runs (110 atoms): 132 to 493 s each on 16 vCPUs (AMD EPYC, Intel Xeon).", "levels of the glass in our DFT code, once with HSE06 and twice with dielectric-dependent PBE0, 6 runs (110 atoms): 408 to 631 s each on 16 vCPUs (AMD EPYC, Intel Xeon).", "melt and quench of the film with PET-MAD, 16 runs (143 atoms): 850 to 3,036 s each on 4 vCPUs (AMD EPYC, Intel Xeon).", "relaxation of the sheet on the film with PET-MAD and D3, 16 runs (179 atoms): 401 to 699 s each on 4 vCPUs (AMD EPYC).", "r²SCAN+rVV10 relaxation of the stack in our DFT code, 16 runs (179 atoms): 106 to 358 s each on 16 vCPUs (AMD EPYC, Intel Xeon)."]}